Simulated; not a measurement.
{"formula": "Sc3Hf2", "space_group": "C2/c", "property": "magnetic ground state among collinear orders", "method": {"name": "r²SCAN", "program": "dft", "known_error": "On metals with no moment on V to Ni or in an f shell in our tests, it told rightly whether a magnet has a net moment or is an antiferromagnet in 4 of 7, gave moments to 7 of 18 that have no magnetic order, and made weak magnets' moments several times too large. Its competing phases and elements may have used any of our builds. Put on one zero, their energies agreed within 0.13 meV per atom in nine of ten, but about one magnetic run in fifty ended in another state."}, "notes": ["The moments are spins alone, and a site's is that within a sphere whose radius is about 0.4 of its atom's shortest bond.", "A label such as Sc1 counts that element's sites, in the structure's order.", "The values with spin–orbit coupling rest on a further run, with no atom moved and the spins started along c. All the others leave it out."], "caution": "Some of these results are doubtful; see the notes after them.", "structure": {"cell": {"a": 10.625, "b": 5.68, "c": 8.279, "beta": 110.26}, "sites": [["Sc", "4e", 0, 0.1656, 0.25], ["Sc", "8f", 0.1966, 0.1658, 0.6503], ["Hf", "8f", 0.0991, 0.3342, 0.948]], "relaxed_in": "r²SCAN", "starting_structure": "a calculated one from the Alexandria database"}, "values": {"magnetic_order": "ferromagnetic", "kind_of_order_is_decided_in_this_method": false, "net_moment_μB_per_formula_unit": 0.54, "magnetisation_T": 0.054, "site_moments_μB": {"Sc1": 0.07, "Sc2": 0.08, "Hf": 0.04}, "spin_polarisation_at_fermi_level_percent": -18, "with_spin_orbit": {"net_spin_moment_μB_per_formula_unit": 0.0}, "without_it_on_the_same_k_points": {"net_spin_moment_μB_per_formula_unit": 0.44}, "list_of_orders": [{"order": "parallel spins", "energy_meV_per_magnetic_atom": 0}, {"order": "no moments", "energy_meV_per_magnetic_atom": 0.5}]}, "ground_state": {"method": "r²SCAN", "program": "dft", "energy_above_hull_meV_per_atom": 41}, "notes_on_the_results": {"notes": ["By their coarse meshes of k-points, the list's energies can be several meV off.", "The polarisation is averaged over about 0.1 eV, and is negative since it favours the minority spin.", "The magnetic order is undecided, since the lowest states are too close to rank with confidence. One of them has no moments, and the values are for another. DFT often gives a metal weak moments that the real one lacks, so this one's may not be real.", "This is the lowest state found from nine collinear starts. The list's distances and energies, per Sc, are from rougher runs with fewer k-points, on the structure relaxed from parallel spins. With the full k-points, and relaxed only where that promised a gain, the best other state lies 0.8 meV per Sc higher.", "Its states at the Fermi level have no value with spin–orbit coupling, since the ground state and the further runs with it and without it don't all have the same net moment, which may or may not be the coupling's doing.", "The moments vanish in a run with spin–orbit coupling, so the magnetic order that is given may exist only without it."]}}